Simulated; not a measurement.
{"formula": "Sr2FeAlO6", "space_group": "Fm-3m", "property": "magnetic ground state among collinear orders", "method": {"name": "r²SCAN+U (U = 2.5 eV on Fe)", "program": "dft", "known_error": "On oxides and halides with a U in our tests, it told rightly whether a magnet has a net moment or is an antiferromagnet in 158 of 184, missed measured ordered moments by 0.3 μB on average, and gave an order to 10 of 11 that really have none. Its competing phases and elements may have used any of our builds. Put on one zero, their energies agreed within 0.13 meV per atom in nine of ten, but about one magnetic run in fifty ended in another state."}, "notes": ["The moments are spins alone, and a site's is that within a sphere whose radius is about 0.4 of its atom's shortest bond."], "caution": "Some of these results are doubtful; see the notes after them.", "values": {"magnetic_order": "antiferromagnetic", "kind_of_order_is_decided_in_this_method": true, "net_moment_μB_per_formula_unit": 0.0, "site_moments_μB": {"Fe": [2.7, -2.7], "O": [0.03, -0.03]}, "list_of_orders": [{"order": "the ground state's order (spins opposed in 2/3 of the Fe–Fe pairs at 5.36 Å)", "energy_meV_per_magnetic_atom": -5.1}, {"order": "spins opposed in half of the Fe–Fe pairs at 5.36 Å", "energy_meV_per_magnetic_atom": -2.2}, {"order": "parallel spins", "energy_meV_per_magnetic_atom": 0}, {"order": "spins opposed in 7/12 of the Fe–Fe pairs at 5.36 Å", "energy_meV_per_magnetic_atom": 0.6}]}, "structure": {"cell": {"a": 7.562}, "sites": [["Sr", "8c", 0.25, 0.25, 0.25], ["Fe", "4a", 0, 0, 0], ["Al", "4b", 0.5, 0.5, 0.5], ["O", "24e", 0.2474, 0, 0]], "relaxed_in": "r²SCAN+U (U = 2.5 eV on Fe)", "starting_structure": "a calculated one from the Alexandria database"}, "ground_state": {"method": "r²SCAN+U", "program": "dft", "energy_above_hull_meV_per_atom": 59}, "notes_on_the_results": {"notes": ["By their coarse meshes of k-points, the list's energies can be several meV off.", "Spins are opposed in 2/3 of the Fe–Fe pairs at 5.35 Å and in none at 7.56 Å. The spins form alternating (100) layers, 3.8 Å apart.", "This is the lowest state found from 12 collinear starts. The list's distances and energies, per Fe, are from rougher runs with fewer k-points, on the structure relaxed from parallel spins. With the two compared states relaxed and with the full k-points, this state lies 5.1 meV per Fe below parallel spins. The list leaves out the state without moments, which lies at +2158.", "The electrons with a U may settle in several states, and this is the lowest that a search found in this cell.", "The crystal comes out as a metal with its U, which suits insulators: a U favours moments, and an order of charges or orbitals that would open a gap can be missed."]}}